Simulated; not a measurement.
{"subject": "Diffusion of C as an interstitial along the coincidence interface of Si-terminated CoSi2(111) with two sheets of graphene", "series": ["Interstitials diffusing along the coincidence interface of Si-terminated CoSi2(111) with two sheets of graphene, in which the moving element changes", "Diffusion of C as an interstitial along interfaces of CoSi2 (fluorite), in which the liner or cap changes"], "method": "Plane-wave PAW r²SCAN+rVV10, at a cutoff of 510 eV, with no spin–orbit coupling, zero-point energy, tunnelling or entropy. The periodic cell has 192 sites and one defect, 11.3 Å from its images. Its size is fixed, as are the atoms at its second interface, 13.9 Å away through the CoSi2 and 6.7 Å on the other side. The sheets were kept from sliding as a whole. The perfect crystal's cell has 96 sites, and meshes that are about as dense. A learned potential proposed the defect's forms and the hops between them, some of several atoms at once, from 4.5 Å into the CoSi2, where heights are negative, to 1.0 Å beyond the interface. The guest wasn't tried on the sites of the C or inside that, where it may lie lower. An optimiser of ours then relaxed on r²SCAN+rVV10's forces the forms that might be lowest, and the forms and saddles of the lowest routes, aiming at 0.03 eV/Å, on 4 k-points and with a Gaussian smearing of 0.25 eV. Those runs had no spin. Hops in which atoms pass from site to site in a ring round the cell, or that take an antisite about half its width from the rest of the defect, were left out. Each relaxed hop was traced from end to end, in steps that move no atom by more than about 1 Å, so a short one may have no points but its ends and its top. No frequencies were calculated. Each energy is a single point on 27 k-points, with a search for lower electronic states, extrapolated from a smearing of 0.15 eV. There the program solves a few k-points and interpolates to the rest, and the search's trials take a coarser mesh. The other methods are such single points on r²SCAN+rVV10's deciding structures, on 27 k-points, scaled to their own volume of CoSi2: rev-vdW-DF2 (390 eV, lengths × 1.0081) and RPBE+D4 (390 eV, lengths × 0.994). Lengths, charges and moments are r²SCAN+rVV10's. A route is a chain of hops that carries C on without end, at least partly along the named direction, and its migration barrier is its highest point over that defect's lowest form. Each migration barrier counts from the lowest state in its own cell, so where the interface binds the mover it can have a higher one than the crystal and still carry more.", "known_errors": "In random cases without a gap, a second search, twice as hard and on another potential, changed the easiest direction's value by 0.03 eV on average (2% of the mean value), and by over 0.1 eV in 4 of 32, and the other direction's by 0.02 eV on average (1% of the mean value), and by over 0.1 eV in 3 of 32. In tests, mostly of metals' grain boundaries, a new search in a cell of about twice the area changed the easiest direction's value by 0.15 eV on average (8% of the mean value), and by over 0.1 eV in 7 of 12, and the other direction's by 0.13 eV on average (6% of the mean value), and by over 0.1 eV in 3 of 11. One ordered boundary or interface at 0 K isn't a real one, which is more disordered and has many routes. ", "lab_check": "This sort missed its lab check, of activation energies along wires' interfaces. Differences between liners or caps were off by 0.39 eV, or 128% of their measured size. Real liners and caps are often amorphous, and ours are crystals.", "clean_interface": {"method": "r²SCAN+rVV10", "surface_cells_of_wire_and_partner": [3, 7], "angle_between_their_shortest_lattice_vectors_deg": 10.9, "wire_strain_percent": 0, "partner_principal_strains_percent": [0.1, 0.1], "wire_thickness_A": 13.9, "partner_thickness_A": 6.7, "wire_atoms_in_a_full_layer": 27, "wire_atoms_added_at_the_interface": 0, "wires_outer_layers": [{"atoms": 27, "spacing_from_the_partners_first_layer_A": 4.1}], "pairs_across_the_interface": {"Co-C": {"shortest_A": 4.15}, "Si-C": {"shortest_A": 3.4}}, "a_layer_of_the_wire": "It has 3 planes, over which its values are means. The outermost plane is 3.41 Å from the partner's first layer.", "work_of_separation_J_m2": 0.4, "work_of_parting_one_layer_within_the_wire_J_m2": 3.67, "found_by": "learned potentials' searches over translations and the number of the wire's formula units, with the lowest forms relaxed in r²SCAN+rVV10. The orientation and termination were chosen, and the interface was kept sharp."}, "doubts": ["Some of these results are doubtful; see the notes after them."], "in_the_perfect_crystal": [{"defect": "C as an interstitial", "searched": {"PET-MAD": {"starts": 29, "forms": 5, "paths": 148}, "r²SCAN+rVV10": {"forms": 5, "paths": 1, "further_tops_looked_at": 8}}, "forms": [{"form": "A", "C": {"neighbours_A": {"Si": [2.11, 2.14, 2.14, 2.15, 2.23, 2.53, 2.53, 2.55]}, "next_atom_beyond_those_A": 3.52, "Voronoi_volume_A3": 10.3, "Bader_charge_e": -2.23}, "antisites": ["C on Co"], "atoms_between_sites": ["Co"], "host_atoms_well_off_their_sites": 1, "over_the_lowest_form_eV": {"r²SCAN+rVV10": 0.0}}, {"form": "B", "C": {"neighbours_A": {"Si": [1.74, 1.74], "Co": [1.81, 1.81]}, "next_atom_beyond_those_A": 3.01, "Voronoi_volume_A3": 10.1, "Bader_charge_e": -2.05}, "over_the_lowest_form_eV": {"r²SCAN+rVV10": 1.03}}, {"form": "C", "C": {"neighbours_A": {"Si": [1.75, 2.16, 2.29, 2.32], "Co": [2.04, 2.05, 2.09]}, "next_atom_beyond_those_A": 2.86, "Voronoi_volume_A3": 9.1, "Bader_charge_e": -1.86}, "over_the_lowest_form_eV": {"r²SCAN+rVV10": 1.54}}], "main_hops": [{"hop": 1, "between_forms": ["B", "C"], "atoms_that_move_A": [["C", 1.22]], "C_at_the_top": {"neighbours_A": {"Si": [1.73, 1.97, 2.09], "Co": [1.87, 2.25]}, "next_atom_beyond_those_A": 2.52, "Voronoi_volume_A3": 10.0, "Bader_charge_e": -2.06}, "top_over_its_two_ends_eV": {"r²SCAN+rVV10": [0.6, 0.09]}, "top_over_the_lowest_form_eV": {"r²SCAN+rVV10": 1.63}}], "lowest_route_in_any_direction": {"hops_in_a_repeat": 4, "repeat_A": 3.75, "highest_hop": 1, "migration_barrier_eV": {"r²SCAN+rVV10": 1.63, "rev-vdW-DF2": 1.13, "RPBE+D4": 1.91}}}], "at_the_interface": [{"defect": "C as an interstitial", "searched": {"PET-MAD": {"starts": 68, "forms": 28, "paths": 1146}, "r²SCAN+rVV10": {"forms": 17, "paths": 15, "further_tops_looked_at": 59}}, "forms": [{"form": "A", "C": {"height_A": -2.71, "neighbours_A": {"Si": [2.03, 2.04, 2.05, 2.06, 2.15]}, "next_atom_beyond_those_A": 2.81, "Voronoi_volume_A3": 11.8, "Bader_charge_e": -2.51}, "antisites": ["C on Co"], "atoms_between_sites": ["Co"], "host_atoms_well_off_their_sites": 1, "over_the_lowest_form_eV": {"r²SCAN+rVV10": 0.0}}, {"form": "B", "C": {"height_A": -1.67, "neighbours_A": {"Si": [1.77, 1.91], "Co": [1.83, 1.83]}, "next_atom_beyond_those_A": 2.84, "Voronoi_volume_A3": 12.0, "Bader_charge_e": -1.95}, "over_the_lowest_form_eV": {"r²SCAN+rVV10": 0.45}}, {"form": "C", "C": {"height_A": -1.67, "neighbours_A": {"Si": [1.77, 1.91], "Co": [1.83, 1.83]}, "next_atom_beyond_those_A": 2.84, "Voronoi_volume_A3": 11.9, "Bader_charge_e": -1.96}, "over_the_lowest_form_eV": {"r²SCAN+rVV10": 0.46}}, {"form": "D", "C": {"height_A": -1.13, "neighbours_A": {"Co": [1.77], "Si": [1.88, 1.88, 2.35]}, "next_atom_beyond_those_A": 2.96, "Voronoi_volume_A3": 13.7, "Bader_charge_e": -1.84}, "over_the_lowest_form_eV": {"r²SCAN+rVV10": 0.96}}], "main_hops": [{"hop": 1, "between_forms": ["B", "B"], "atoms_that_move_A": [["C", 2.12], ["Si", 0.89]], "C_at_the_top": {"height_A": -1.99, "neighbours_A": {"Co": [1.81, 2.32, 2.32], "Si": [1.82, 2.27, 2.28]}, "next_atom_beyond_those_A": 2.99, "Voronoi_volume_A3": 13.8, "Bader_charge_e": -1.48}, "top_over_its_two_ends_eV": {"r²SCAN+rVV10": [0.4, 0.4]}, "top_over_the_lowest_form_eV": {"r²SCAN+rVV10": 0.85}}, {"hop": 2, "between_forms": ["C", "C"], "atoms_that_move_A": [["C", 2.1], ["Si", 0.91]], "C_at_the_top": {"height_A": -2.0, "neighbours_A": {"Co": [1.81, 2.3, 2.34], "Si": [1.82, 2.26, 2.3]}, "next_atom_beyond_those_A": 2.97, "Voronoi_volume_A3": 13.8, "Bader_charge_e": -1.49}, "top_over_its_two_ends_eV": {"r²SCAN+rVV10": [0.39, 0.39]}, "top_over_the_lowest_form_eV": {"r²SCAN+rVV10": 0.85}}, {"hop": 3, "between_forms": ["B", "D"], "atoms_that_move_A": [["C", 1.24]], "C_at_the_top": {"height_A": -1.31, "neighbours_A": {"Co": [1.81], "Si": [1.85, 1.9, 2.11]}, "next_atom_beyond_those_A": 2.84, "Voronoi_volume_A3": 12.9, "Bader_charge_e": -2.06}, "top_over_its_two_ends_eV": {"r²SCAN+rVV10": [0.55, 0.04]}, "top_over_the_lowest_form_eV": {"r²SCAN+rVV10": 1.0}}, {"hop": 4, "between_forms": ["C", "D"], "atoms_that_move_A": [["C", 1.24]], "C_at_the_top": {"height_A": -1.33, "neighbours_A": {"Co": [1.81], "Si": [1.85, 1.91, 2.1]}, "next_atom_beyond_those_A": 2.82, "Voronoi_volume_A3": 12.9, "Bader_charge_e": -2.07}, "top_over_its_two_ends_eV": {"r²SCAN+rVV10": [0.55, 0.05]}, "top_over_the_lowest_form_eV": {"r²SCAN+rVV10": 1.01}}], "lowest_route_along_[-101]": {"hops_in_a_repeat": 6, "repeat_A": {"[-101]": 5.63, "[1-21]": 3.25}, "highest_hop": 4, "migration_barrier_eV": {"r²SCAN+rVV10": 1.01, "rev-vdW-DF2": 0.72, "RPBE+D4": 1.17}}, "lowest_route_along_[1-21]": {"hops_in_a_repeat": 6, "repeat_A": {"[-101]": 5.63, "[1-21]": 3.25}, "highest_hop": 4, "migration_barrier_eV": {"r²SCAN+rVV10": 1.01, "rev-vdW-DF2": 0.72, "RPBE+D4": 1.17}}}], "result": {"in the perfect crystal": {"migration_barrier_eV": {"r²SCAN+rVV10": 1.63, "rev-vdW-DF2": 1.13, "RPBE+D4": 1.91}}, "along [-101]": {"migration_barrier_eV": {"r²SCAN+rVV10": 1.01, "rev-vdW-DF2": 0.72, "RPBE+D4": 1.17}}, "along [1-21]": {"migration_barrier_eV": {"r²SCAN+rVV10": 1.01, "rev-vdW-DF2": 0.72, "RPBE+D4": 1.17}}, "segregation_energy_eV_negative_if_bound": {"r²SCAN+rVV10": -0.95, "rev-vdW-DF2": -0.92, "RPBE+D4": -0.91}, "easiest_top_over_the_lowest_state_in_the_perfect_crystal_eV": {"r²SCAN+rVV10": 0.06, "rev-vdW-DF2": -0.2, "RPBE+D4": 0.26}, "easiest_direction_less_the_perfect_crystal_eV": {"r²SCAN+rVV10": -0.62, "rev-vdW-DF2": -0.41, "RPBE+D4": -0.74}, "agreement": "The methods agree on the sign. In r²SCAN+rVV10, rev-vdW-DF2 and RPBE+D4 the migration barrier is lower along the interface. They span 0.33 eV, or 45% of the largest.", "with_the_segregation_energy_counted": {"about": "That difference plus the segregation energy is the change in the activation energy of the flux that this defect carries, while it's dilute and in equilibrium with the perfect crystal. A strongly bound one soon fills its sites, and then gains less. Another defect may carry more.", "easiest_direction_less_the_perfect_crystal_eV": {"r²SCAN+rVV10": -1.57, "rev-vdW-DF2": -1.33, "RPBE+D4": -1.65}, "agreement": "The methods agree on the sign. In r²SCAN+rVV10, rev-vdW-DF2 and RPBE+D4 that flux has a lower activation energy along the interface. They span 0.32 eV, or 19% of the largest."}, "log10_rates": {"about": "The common logarithm of (kT/h) exp(−E/kT), per second, with that migration barrier as E. The prefactor is assumed, and entropies and correlation are left out, so it may be off by a few powers of ten. It's for a defect that is already there.", "at_100_C": {"easiest direction": {"r²SCAN+rVV10": -0.8, "rev-vdW-DF2": 3.2, "RPBE+D4": -2.9, "spread": 6.1}, "perfect crystal": {"r²SCAN+rVV10": -9.1, "rev-vdW-DF2": -2.4, "RPBE+D4": -12.9, "spread": 10.5}}, "at_400_C": {"easiest direction": {"r²SCAN+rVV10": 5.6, "rev-vdW-DF2": 7.8, "RPBE+D4": 4.4, "spread": 3.4}, "perfect crystal": {"r²SCAN+rVV10": 0.9, "rev-vdW-DF2": 4.7, "RPBE+D4": -1.2, "spread": 5.9}}}}, "structures": {"of": "C as an interstitial, at the interface, relaxed in r²SCAN+rVV10", "cell_A": [[5.6295, 9.7506, 0.0], [-11.259, 0.0, 0.0], [0.0, 0.0, 20.6422]], "interface_at_z_A": 10.32, "symbols": "Si Si Si Co Co Co Si Si Si C C C C C C C C C C C C C C Si Si Si Co Co Co Si Si Si C C C C C C C C C C C C C C Si Si Si Co Co Co Si Si Si C C C C C C C C C C C C C C Si Si Si Co Co Co Si Si Si Si Si Si Co Co Co Si Si Si Si Si Si Co Co Co Si Si Si C C C C C C C C C C C C C C Si Si Si Co Co Co Si Si Si Si Si Si Co Co Co Si Si Si Si Si Si Co Co Co Si Si Si C C C C C C C C C C C C C C Si Si Si Co Co Co Si Si Si Si Si Si Co Co Co Si Si Si Si Si Si Co Co Co Si Si Si C C C C C C C C C C C C C C C", "lowest_form_A": [[-3.5, 3.55, 18.77], [-5.38, 6.8, 18.77], [-1.63, 6.8, 18.77], [-5.38, 8.97, 19.42], [-1.63, 2.47, 19.42], [-3.5, 5.71, 19.42], [-5.38, 4.63, 20.19], [-1.63, 4.63, 20.19], [-3.5, 7.88, 20.19], [-1.63, 4.63, 15.36], [-1.89, 3.24, 15.36], [-4.04, 5.1, 15.36], [-4.31, 3.7, 15.36], [-3.24, 2.78, 15.37], [-3.5, 7.88, 15.37], [-0.82, 2.31, 15.36], [-1.09, 0.92, 15.36], [-0.02, 6.49, 15.36], [-0.29, 5.1, 15.36], [-4.84, 7.42, 15.37], [-5.11, 6.02, 15.36], [-2.43, 6.95, 15.37], [-2.7, 5.56, 15.36], [2.12, 0.3, 18.77], [0.25, 3.55, 18.77], [4.0, 3.55, 18.77], [0.25, 5.72, 19.42], [4.0, -0.78, 19.42], [2.13, 2.46, 19.42], [0.25, 1.38, 20.19], [4.0, 1.38, 20.19], [2.13, 4.63, 20.19], [4.0, 1.38, 15.36], [3.74, -0.01, 15.36], [1.59, 1.85, 15.36], [1.32, 0.45, 15.36], [2.39, -0.48, 15.37], [2.13, 4.63, 15.37], [4.81, -0.94, 15.36], [4.54, -2.33, 15.36], [5.61, 3.24, 15.36], [5.34, 1.85, 15.36], [0.79, 4.17, 15.37], [0.52, 2.78, 15.36], [3.2, 3.7, 15.37], [2.93, 2.31, 15.36], [2.12, 6.8, 18.77], [0.25, 10.05, 18.77], [4.0, 10.05, 18.77], [0.25, 12.22, 19.42], [4.0, 5.72, 19.42], [2.13, 8.96, 19.42], [0.25, 7.88, 20.19], [4.0, 7.88, 20.19], [2.13, 11.13, 20.19], [4.0, 7.88, 15.36], [3.74, 6.49, 15.36], [1.59, 8.35, 15.36], [1.32, 6.95, 15.36], [2.39, 6.02, 15.37], [2.13, 11.13, 15.37], [4.81, 5.56, 15.36], [4.54, 4.17, 15.36], [5.61, 9.74, 15.36], [5.34, 8.35, 15.36], [0.79, 10.67, 15.37], [0.52, 9.28, 15.36], [3.2, 10.2, 15.37], [2.93, 8.81, 15.36], [-1.63, 2.46, 1.06], [-3.5, 5.72, 1.06], [-5.38, 8.96, 1.06], [-3.52, 7.88, 1.86], [-5.38, 4.64, 1.84], [-1.63, 4.62, 1.85], [-3.5, 3.55, 2.61], [-5.38, 6.81, 2.65], [-1.63, 6.8, 2.58], [-5.38, 4.66, 4.06], [-1.64, 4.61, 4.14], [-3.5, 7.87, 4.14], [-1.61, 6.8, 4.87], [-3.55, 3.58, 4.94], [-5.38, 6.8, 5.04], [-1.64, 2.46, 5.67], [-3.43, 5.76, 5.65], [-5.38, 8.99, 5.58], [-3.42, 3.52, 7.25], [-5.38, 7.14, 7.37], [-1.61, 6.77, 7.16], [-5.38, 4.61, 6.4], [-1.6, 2.38, 7.97], [-3.63, 5.74, 7.93], [-5.38, 4.55, 8.79], [-1.65, 4.62, 8.59], [-3.26, 7.72, 8.75], [-1.65, 4.54, 12.01], [-2.99, 4.08, 12.02], [-4.06, 5.01, 12.03], [-5.4, 4.54, 12.04], [-3.26, 2.69, 12.01], [-4.6, 8.72, 12.01], [-0.85, 2.22, 12.02], [-2.19, 1.76, 12.01], [-0.04, 6.4, 12.02], [-1.38, 5.94, 12.01], [-4.87, 7.33, 12.02], [-0.58, 3.62, 12.01], [-2.46, 6.87, 12.02], [-3.8, 6.4, 12.03], [3.99, -0.78, 1.07], [2.12, 2.46, 1.06], [0.25, 5.71, 1.07], [2.13, 4.62, 1.85], [0.25, 1.38, 1.84], [4.0, 1.39, 1.86], [2.12, 0.3, 2.59], [0.25, 3.55, 2.58], [4.0, 3.55, 2.61], [0.25, 1.38, 4.12], [4.0, 1.39, 4.15], [2.12, 4.61, 4.14], [4.04, 3.58, 4.94], [2.12, 0.29, 4.9], [0.24, 3.53, 4.89], [4.0, -0.8, 5.65], [2.13, 2.46, 5.67], [0.24, 5.69, 5.64], [2.08, 0.25, 7.19], [0.24, 3.52, 7.17], [3.91, 3.52, 7.25], [0.25, 5.69, 7.93], [3.96, -0.79, 7.96], [2.09, 2.38, 7.97], [0.25, 1.3, 8.61], [4.04, 1.38, 8.57], [2.15, 4.62, 8.58], [3.98, 1.3, 12.01], [2.64, 0.83, 12.01], [1.57, 1.76, 12.02], [0.23, 1.3, 12.02], [2.37, -0.56, 12.02], [1.03, 5.47, 12.01], [4.78, -1.03, 12.02], [3.44, -1.49, 12.02], [5.59, 3.15, 12.03], [4.25, 2.69, 12.02], [0.76, 4.08, 12.01], [5.05, 0.37, 12.01], [3.17, 3.62, 12.02], [1.83, 3.15, 12.02], [4.0, 5.72, 1.06], [2.14, 8.97, 1.07], [0.25, 12.22, 1.07], [2.13, 11.14, 1.86], [0.25, 7.88, 1.83], [4.01, 7.88, 1.86], [2.12, 6.8, 2.58], [0.25, 10.05, 2.58], [4.0, 10.05, 2.59], [0.24, 7.87, 4.12], [3.99, 7.87, 4.14], [2.12, 11.14, 4.15], [4.0, 10.04, 4.9], [2.1, 6.8, 4.87], [0.24, 10.01, 4.88], [3.92, 5.76, 5.64], [2.12, 8.95, 5.65], [0.24, 12.11, 5.63], [2.1, 6.77, 7.16], [0.25, 10.02, 7.19], [4.05, 10.0, 7.19], [0.24, 12.25, 7.9], [4.12, 5.74, 7.93], [2.17, 8.97, 7.96], [0.25, 7.88, 8.56], [3.75, 7.72, 8.75], [2.08, 11.14, 8.56], [3.98, 7.8, 12.02], [2.64, 7.33, 12.02], [1.57, 8.26, 12.01], [0.22, 7.8, 12.01], [2.37, 5.94, 12.02], [1.03, 11.97, 12.02], [4.78, 5.47, 12.04], [3.44, 5.01, 12.02], [5.59, 9.65, 12.01], [4.25, 9.19, 12.01], [0.76, 10.58, 12.01], [5.05, 6.87, 12.03], [3.17, 10.12, 12.01], [1.83, 9.65, 12.01], [-5.38, 9.16, 7.61]], "top_of_the_easiest_route_A": [[-3.5, 3.55, 18.77], [-5.38, 6.8, 18.77], [-1.63, 6.8, 18.77], [-5.38, 8.97, 19.42], [-1.63, 2.47, 19.42], [-3.5, 5.71, 19.42], [-5.38, 4.63, 20.19], [-1.63, 4.63, 20.19], [-3.5, 7.88, 20.19], [-1.63, 4.63, 15.36], [-1.89, 3.24, 15.36], [-4.04, 5.1, 15.36], [-4.31, 3.7, 15.36], [-3.24, 2.78, 15.37], [-3.5, 7.88, 15.37], [-0.82, 2.31, 15.36], [-1.09, 0.92, 15.36], [-0.02, 6.49, 15.36], [-0.29, 5.1, 15.36], [-4.84, 7.42, 15.37], [-5.11, 6.02, 15.36], [-2.43, 6.95, 15.37], [-2.7, 5.56, 15.36], [2.12, 0.3, 18.77], [0.25, 3.55, 18.77], [4.0, 3.55, 18.77], [0.25, 5.72, 19.42], [4.0, -0.78, 19.42], [2.13, 2.46, 19.42], [0.25, 1.38, 20.19], [4.0, 1.38, 20.19], [2.13, 4.63, 20.19], [4.0, 1.38, 15.36], [3.74, -0.01, 15.36], [1.59, 1.85, 15.36], [1.32, 0.45, 15.36], [2.39, -0.48, 15.37], [2.13, 4.63, 15.37], [4.81, -0.94, 15.36], [4.54, -2.33, 15.36], [5.61, 3.24, 15.36], [5.34, 1.85, 15.36], [0.79, 4.17, 15.37], [0.52, 2.78, 15.36], [3.2, 3.7, 15.37], [2.93, 2.31, 15.36], [2.12, 6.8, 18.77], [0.25, 10.05, 18.77], [4.0, 10.05, 18.77], [0.25, 12.22, 19.42], [4.0, 5.72, 19.42], [2.13, 8.96, 19.42], [0.25, 7.88, 20.19], [4.0, 7.88, 20.19], [2.13, 11.13, 20.19], [4.0, 7.88, 15.36], [3.74, 6.49, 15.36], [1.59, 8.35, 15.36], [1.32, 6.95, 15.36], [2.39, 6.02, 15.37], [2.13, 11.13, 15.37], [4.81, 5.56, 15.36], [4.54, 4.17, 15.36], [5.61, 9.74, 15.36], [5.34, 8.35, 15.36], [0.79, 10.67, 15.37], [0.52, 9.28, 15.36], [3.2, 10.2, 15.37], [2.93, 8.81, 15.36], [-1.62, 2.46, 1.07], [-3.5, 5.72, 1.07], [-5.38, 8.97, 1.07], [-3.5, 7.89, 1.85], [-5.38, 4.63, 1.85], [-1.63, 4.63, 1.84], [-3.5, 3.54, 2.59], [-5.38, 6.8, 2.59], [-1.63, 6.8, 2.56], [-5.37, 4.64, 4.15], [-1.66, 4.61, 4.14], [-3.51, 7.9, 4.15], [-1.64, 6.78, 4.86], [-3.53, 3.51, 4.91], [-5.38, 6.82, 4.89], [-1.64, 2.44, 5.68], [-3.51, 5.69, 5.65], [-5.38, 8.97, 5.69], [-3.57, 3.46, 7.21], [-5.36, 6.8, 7.19], [-1.65, 6.74, 7.15], [-5.33, 8.96, 8.0], [-1.64, 2.44, 7.99], [-3.52, 5.62, 7.92], [-5.4, 4.6, 8.6], [-1.64, 4.62, 8.6], [-3.47, 7.75, 8.58], [-1.63, 4.64, 12.01], [-2.97, 4.17, 12.01], [-4.04, 5.1, 12.02], [-5.38, 4.64, 12.02], [-3.24, 2.78, 12.02], [-4.58, 8.81, 12.03], [-0.82, 2.31, 12.04], [-2.16, 1.85, 12.03], [-0.02, 6.49, 12.02], [-1.36, 6.03, 12.01], [-4.84, 7.42, 12.02], [-0.56, 3.71, 12.02], [-2.43, 6.96, 12.02], [-3.77, 6.49, 12.02], [4.0, -0.78, 1.07], [2.12, 2.46, 1.06], [0.24, 5.71, 1.07], [2.12, 4.63, 1.84], [0.25, 1.38, 1.84], [4.0, 1.38, 1.84], [2.13, 0.3, 2.62], [0.25, 3.54, 2.57], [4.0, 3.55, 2.56], [0.24, 1.37, 4.13], [4.01, 1.38, 4.13], [2.11, 4.62, 4.14], [4.01, 3.55, 4.86], [2.13, 0.32, 4.93], [0.22, 3.54, 4.87], [4.01, -0.81, 5.64], [2.12, 2.49, 5.6], [0.24, 5.71, 5.64], [2.17, 0.2, 7.18], [0.19, 3.57, 7.15], [4.0, 3.59, 7.14], [0.22, 5.7, 7.94], [4.04, -0.86, 7.91], [2.1, 2.65, 7.86], [0.14, 1.38, 8.77], [3.88, 1.2, 8.82], [2.13, 4.76, 8.55], [4.0, 1.38, 12.04], [2.66, 0.92, 12.06], [1.59, 1.85, 12.06], [0.25, 1.38, 12.05], [2.39, -0.47, 12.04], [1.05, 5.56, 12.02], [4.81, -0.94, 12.03], [3.47, -1.4, 12.03], [5.61, 3.24, 12.03], [4.27, 2.78, 12.03], [0.78, 4.17, 12.02], [5.08, 0.46, 12.04], [3.2, 3.71, 12.03], [1.86, 3.24, 12.04], [4.0, 5.72, 1.07], [2.13, 8.97, 1.07], [0.25, 12.21, 1.07], [2.13, 11.13, 1.85], [0.25, 7.88, 1.84], [4.0, 7.88, 1.84], [2.13, 6.8, 2.57], [0.25, 10.05, 2.58], [4.01, 10.05, 2.6], [0.24, 7.87, 4.13], [4.0, 7.88, 4.14], [2.13, 11.11, 4.15], [4.01, 10.04, 4.9], [2.12, 6.79, 4.87], [0.24, 10.03, 4.88], [4.0, 5.72, 5.64], [2.12, 8.96, 5.65], [0.22, 12.18, 5.69], [2.12, 6.81, 7.16], [0.26, 9.99, 7.16], [4.02, 10.02, 7.19], [0.11, 12.14, 8.01], [4.03, 5.74, 7.94], [2.14, 8.96, 7.95], [0.28, 7.85, 8.6], [4.01, 7.88, 8.61], [2.08, 11.11, 8.62], [4.0, 7.88, 12.01], [2.66, 7.42, 12.01], [1.59, 8.35, 12.02], [0.25, 7.88, 12.02], [2.39, 6.03, 12.01], [1.05, 12.06, 12.02], [4.81, 5.56, 12.01], [3.47, 5.1, 12.02], [5.61, 9.74, 12.04], [4.27, 9.28, 12.02], [0.78, 10.67, 12.03], [5.08, 6.96, 12.01], [3.2, 10.21, 12.02], [1.86, 9.74, 12.02], [1.98, 1.25, 8.99]]}, "notes_on_the_results": {"doubts": ["For C as an interstitial, at the interface: its lowest form has an atom on another element's site, and might come apart. Such forms weren't sought systematically, so other cells may have one that was missed. In r²SCAN+rVV10, at the relaxations' settings, it lies 0.38 eV under the lowest relaxed form with none, from which its barriers would be that much lower. Its routes don't pass that form, so its barriers assume equilibrium between the forms, and leaving it may take more.", "For C as an interstitial, at the interface: its lowest form also has Co of the clean cell over 0.7 Å from any site, as when the guest pushes an atom aside or takes its place, or the other material flexes.", "For C as an interstitial, in the perfect crystal: its lowest form has an atom on another element's site, and might come apart. Such forms weren't sought systematically, so other cells may have one that was missed. In r²SCAN+rVV10, at the relaxations' settings, it lies 0.95 eV under the lowest relaxed form with none, from which its barriers would be that much lower. Its routes don't pass that form, so its barriers assume equilibrium between the forms, and leaving it may take more.", "For C as an interstitial, in the perfect crystal: its lowest form also has Co of the clean cell over 0.7 Å from any site, as when the guest pushes an atom aside or takes its place."]}, "run_times": ["r²SCAN+rVV10 stresses of the perfect crystal, for its lattice, in the DFT code (3 atoms): 8 s on 16 vCPUs (AMD EPYC).", "search for forms and paths on the learned potential PET-MAD, 3 runs (97 to 193 atoms): 2 to 4,182 s each on 16 vCPUs (AMD EPYC, Intel Xeon).", "r²SCAN+rVV10 relaxations of forms, paths and saddles in the DFT code, 25 runs (193 atoms): 9 to 220 s each on one H100.", "force constants on the learned potential PET-MAD, from which DFT's optimiser starts, 19 runs (193 atoms): 59 to 332 s each on 8 vCPUs (AMD EPYC, Intel Xeon).", "search for forms and paths on the learned potential PET-MAD, 29 runs (97 to 193 atoms): 3 to 3,872 s each on 8 vCPUs (AMD EPYC, Intel Xeon).", "r²SCAN+rVV10 single point, with a search for lower electronic states, in the DFT code, 9 runs (192 to 193 atoms): 34 to 38 s each on one H100.", "rev-vdW-DF2 stresses of the perfect crystal, for its lattice, in the DFT code (3 atoms): 11 s on 16 vCPUs (AMD EPYC).", "rev-vdW-DF2 single point, with a search for lower electronic states, in the DFT code, 3 runs (193 atoms): 22 to 34 s each on one H100.", "RPBE+D4 stresses of the perfect crystal, for its lattice, in the DFT code (3 atoms): 8 s on 16 vCPUs (AMD EPYC).", "RPBE+D4 single point, with a search for lower electronic states, in the DFT code, 4 runs (192 to 193 atoms): 20 to 26 s each on one H100.", "rev-vdW-DF2 single point, with a search for lower electronic states, in the DFT code (192 atoms): 20 s on one H200.", "r²SCAN+rVV10 relaxations of forms, paths and saddles in the DFT code, 7 runs (97 atoms): 191 to 946 s each on 8 vCPUs (AMD EPYC, AMD EPYC 9755, Intel Xeon 6975P-C).", "r²SCAN+rVV10 single point, with a search for lower electronic states, in the DFT code, 5 runs (96 to 97 atoms): 513 to 734 s each on 8 vCPUs (AMD EPYC, AMD EPYC 9755).", "rev-vdW-DF2 single point, with a search for lower electronic states, in the DFT code, 3 runs (96 to 97 atoms): 200 to 304 s each on 8 vCPUs (AMD EPYC, AMD EPYC 9755).", "RPBE+D4 single point, with a search for lower electronic states, in the DFT code, 3 runs (96 to 97 atoms): 210 to 234 s each on 8 vCPUs (AMD EPYC, AMD EPYC 9755)."]}